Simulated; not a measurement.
{"formula": "YSc4Sb5", "space_group": "Immm", "property": "Mössbauer parameters", "of": {"nucleus": "121Sb"}, "method": {"name": "r²SCAN+rVV10", "program": "dft", "known_error": "In our tests its isomer shifts missed 16 measured ones by 0.5 mm/s on average, and its quadrupole couplings missed 83 measured ones of various elements, three of them Sb's, by 10% in the median."}, "notes": ["The parameters are for atoms at rest. Velocities are for the γ ray of 37.13 keV. The coupling is eQVzz, for the ground level's tabulated quadrupole moment Q of −543 mb (Stone, IAEA, INDC(NDS)-0833, 2021). A site's number counts its element's sites in the structure's order.", "The isomer shift is against InSb, from the density at the nucleus by a straight line that is fitted to the measured shifts of 16 sites. In our tests that line put InSb itself at +0.47 mm/s, and not at zero. How well it ranks similar crystals hasn't been tested.", "Spin–orbit coupling is left out, which can move the gradients at and beside Sb. In our tests it moved some heavy elements' by next to nothing, and Bi's in Bi₂Se₃ by over half."], "structure": {"cell": {"a": 4.19, "b": 5.945, "c": 20.922}, "sites": [["Y", "2a", 0, 0, 0], ["Sc", "4i", 0, 0, 0.2029], ["Sc", "4i", 0, 0, 0.3997], ["Sb", "2d", 0.5, 0, 0.5], ["Sb", "4j", 0.5, 0, 0.1059], ["Sb", "4j", 0.5, 0, 0.301]], "relaxed_in": "r²SCAN+rVV10", "starting_structure": "a calculated one from the Alexandria database"}, "values": {"sites": {"Sb1": {"isomer_shift_mm_per_s": 1.34, "quadrupole_coupling_mm_per_s": 3.05, "Vzz_1e21_V_per_m2": -6.96, "asymmetry": 0.04, "Vzz_axis": "along b (towards a neighbouring Y)"}, "Sb2": {"isomer_shift_mm_per_s": 1.33, "quadrupole_coupling_mm_per_s": -1.48, "Vzz_1e21_V_per_m2": 3.38, "asymmetry": 0.09, "Vzz_axis": "along b (towards a neighbouring Sc)"}, "Sb3": {"isomer_shift_mm_per_s": 1.29, "quadrupole_coupling_mm_per_s": -0.66, "Vzz_1e21_V_per_m2": 1.52, "asymmetry": 0.01, "Vzz_axis": "along b (towards a neighbouring Sc)"}}, "mean_isomer_shift_mm_per_s": 1.32}, "ground_state": {"method": "r²SCAN+rVV10", "program": "dft", "energy_above_hull_meV_per_atom": 14, "magnetic_order": "none"}, "notes_on_the_results": {"notes": ["By Löwdin's projections, Sb1's valence shell holds 1.57 s and 4.06 p electrons, of which the p orbital along the axis of Vzz holds 1.36 electrons, and the two across it 1.35 each on average; Sb2's valence shell holds 1.58 s and 4.05 p electrons, of which the p orbital along the axis of Vzz holds 1.34 electrons, and the two across it 1.35 each on average; Sb3's valence shell holds 1.62 s and 4.09 p electrons, of which the p orbital along the axis of Vzz holds 1.36 electrons, and the two across it 1.36 each on average. These counts move charge from anions to cations, so they compare only between sites with like neighbours, and to about 0.03 electron. In our tests an imbalance of under 0.2 electron followed the gradient poorly. In a few test crystals an s electron was worth about −19 mm/s of shift, and a p electron +1."]}, "run_times": {"this_property": ["r²SCAN+rVV10 single point with electric field gradients, 2 runs (10 atoms): 19 s (675 k-points) and 29 s (1,620 k-points) on 16 vCPUs (AMD EPYC).", "r²SCAN+rVV10 single point (10 atoms, 336 k-points): 14 s on 16 vCPUs (AMD EPYC).", "Together these used 17 vCPU-minutes."]}}